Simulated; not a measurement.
{"guest": "Ga", "face": "TiSi(210)", "about": "Ga in place of Ti, from the face inwards. That bears on whether it gathers at the face of a growing film of TiSi, or is buried in it. The face was cut from the crystal with a = 6.52, b = 3.63, c = 4.99 Å, with Si and Ti outermost.", "method": "Plane-wave PAW DFT in VASP 6.6.1, with its usual datasets at 450 eV. rev-vdW-DF2 made the structures, from the proposals of the learned potential PET-MAD. RPBE, BEEF-vdW and r²SCAN+rVV10 are single points on those, with all lengths scaled to each one's own lattice. The face is an ideal one, in a small cell with no other defect, and energies are electronic unless they say otherwise. The slab is Ti40Si40, 10.6 Å thick with its lowest 24 atoms held, in a cell of 0.97 nm² by 24 Å. Its k-mesh is 2×2 shifted for structures and 3×4 shifted for energies, which are extrapolated from a Gaussian smearing of 0.2 eV, and have a dipole correction. The slab's runs have no spin, and each state was tested for a magnet from one start in rev-vdW-DF2. Against rev-vdW-DF2's, lengths are +1.0% in RPBE, +0.1% in BEEF-vdW, -0.2% in r²SCAN+rVV10. The guest is counted from GaH3 less 3/2 H2, in the gas, and the atom that it replaces from solid Ti, which needn't be in equilibrium with this compound.", "search": "One Ti atom was replaced in each of 4 of its planes. At each site, PET-MAD relaxed 32 starts up to 1.5 Å off the site, and DFT the lowest one or two that stayed within 2.4 Å of it and left the other atoms on theirs. Any structure in which whole planes of the film had slid was set aside, even if lower, since these values are for the unfaulted film. The guest may be lower between the atoms, on top of the face, or where a neighbour has filled the site, none of which is sought here, and nor is any barrier.", "known_errors": ["Our check against measurements, mostly quoted ones, had only lone atoms in pure metals, with no halogen and only two on a lattice site. It added the interstitials' zero-point energies. For the deepest H's energy against the enthalpy of solution in the bulk, in 14 cases (H), rev-vdW-DF2 was off by a mean 0.11 eV (24% of their mean size), and by 21% in the changes between them, which met our mark. The first figure is 42% in RPBE, 52% in BEEF-vdW and 23% in r²SCAN+rVV10. For the face's state against the deepest, beside the enthalpy of segregation, in 15 cases (C, S, Si and H), rev-vdW-DF2 was off by a mean 0.29 eV (23% of their mean size), and by 56% in the changes between them, which missed our mark. The first figure is 25% in RPBE, 25% in BEEF-vdW and 30% in r²SCAN+rVV10. Those on a lattice site were off by 0.70 eV (50%) and 0.75 eV (79%), against measurements that we had marked beforehand as weak.", "In random samples, the differences between a case's states and tops moved by a mean 0.01 eV (1% of their mean size) and at most 0.10 eV, in 174 cases, with two more k-points each way in rev-vdW-DF2. Lone atoms' formation energies then moved by a mean 0.01 eV (1% of their mean size) and at most 0.14 eV, in 171 cases. The Bader charges' grid wasn't tested.", "Our DFT code, a second code with its own datasets, differed on the energies between states and tops by a mean 0.02 eV (1% of their mean size) and at most 0.14 eV, in 122 cases, and in r²SCAN+rVV10 by a mean 0.02 eV (1% of their mean size) and at most 0.15 eV, in 122 cases. It didn't repeat the formation energies.", "On lattice sites, a larger slab moved those differences in rev-vdW-DF2 by a mean 0.11 eV (13% of their mean size) and at most 0.53 eV, in 18 cases, and the formation energies by a mean 0.09 eV (5% of their mean size) and at most 0.59 eV, in 20 cases.", "Between the atoms, a larger slab moved those differences in rev-vdW-DF2 by a mean 0.08 eV (4% of their mean size) and at most 0.37 eV, in 9 cases, and the formation energies by a mean 0.05 eV (4% of their mean size) and at most 0.20 eV, in 9 cases.", "With three times the starts, on the same potential, 1 of 119 states and 1 of 15 tops were new or over 0.05 eV lower."], "sites": [{"site_under_the_outermost_atoms_Å": 0.4, "the_guest_lies": "in the site", "formation_energy_eV": {"rev-vdW-DF2": 0.01, "RPBE": 0.38, "BEEF-vdW": 0.19, "r²SCAN+rVV10": 0.15, "range": "0.37 eV, 203% of their mean size", "signs": "too near zero to tell"}, "energy_over_that_at_5.1_Å_eV": {"rev-vdW-DF2": -2.04, "RPBE": -1.92, "BEEF-vdW": -2.03, "r²SCAN+rVV10": -2.11, "range": "0.19 eV, 9% of their mean size", "signs": "agree"}, "in_rev-vdW-DF2": {"move_off_the_site_Å": 0.18, "height_over_the_clean_face's_outermost_atoms_Å": -0.33, "nearest_neighbours_Å": {"Si": [2.53, 2.59, 2.62, 2.67, 2.74], "Ti": [3.04, 3.08]}, "bader_charge_e": 0.16, "largest_move_of_a_film_atom_Å": 0.11, "it_and_its_neighbours_Å": "Ga 0.00 0.00 -0.33; Si -1.55 1.95 -0.73; Si 1.00 -0.91 -2.54; Si 2.40 1.02 -0.02; Si -1.48 -2.19 0.00; Si 0.81 -2.59 -0.72; Ti -2.99 -0.23 -0.82; Ti -0.64 0.98 -3.18"}}, {"site_under_the_outermost_atoms_Å": 0.8, "the_guest_lies": "in the site", "formation_energy_eV": {"rev-vdW-DF2": 0.66, "RPBE": 0.98, "BEEF-vdW": 0.83, "r²SCAN+rVV10": 0.89, "range": "0.32 eV, 38% of their mean size", "signs": "agree"}, "energy_over_that_at_5.1_Å_eV": {"rev-vdW-DF2": -1.39, "RPBE": -1.31, "BEEF-vdW": -1.39, "r²SCAN+rVV10": -1.37, "range": "0.08 eV, 6% of their mean size", "signs": "agree"}, "in_rev-vdW-DF2": {"move_off_the_site_Å": 0.51, "height_over_the_clean_face's_outermost_atoms_Å": -0.34, "nearest_neighbours_Å": {"Si": [2.6, 2.61, 2.7, 2.76, 2.91, 3.17], "Ti": [3.08, 3.1]}, "bader_charge_e": 0.18, "largest_move_of_a_film_atom_Å": 0.16, "it_and_its_neighbours_Å": "Ga 0.00 0.00 -0.34; Si 2.58 0.01 -0.68; Si -0.69 2.47 0.11; Si -2.40 -1.15 -0.78; Si 1.68 -2.15 0.06; Si 0.06 -0.01 -3.25; Ti -0.69 -3.00 -0.43; Ti 1.92 2.43 -0.40; Si -2.17 0.48 -2.60"}}, {"site_under_the_outermost_atoms_Å": 3.1, "the_guest_lies": "beside or over the vacancy, rather than in it", "formation_energy_eV": {"rev-vdW-DF2": 1.52, "RPBE": 1.84, "BEEF-vdW": 1.77, "r²SCAN+rVV10": 1.74, "range": "0.32 eV, 19% of their mean size", "signs": "agree"}, "energy_over_that_at_5.1_Å_eV": {"rev-vdW-DF2": -0.54, "RPBE": -0.46, "BEEF-vdW": -0.45, "r²SCAN+rVV10": -0.53, "range": "0.09 eV, 18% of their mean size", "signs": "agree"}, "in_rev-vdW-DF2": {"move_off_the_site_Å": 0.89, "height_over_the_clean_face's_outermost_atoms_Å": -2.3, "nearest_neighbours_Å": {"Si": [2.54, 2.58, 2.6, 2.73, 2.9], "Ti": [2.57, 2.81, 2.98, 3.04]}, "bader_charge_e": -0.06, "largest_move_of_a_film_atom_Å": 0.75, "it_and_its_neighbours_Å": "Ga 0.00 0.00 -2.30; Si -2.05 -1.06 -3.37; Ti -0.22 1.52 -0.23; Si 0.43 -0.93 0.07; Si 1.86 -1.80 -2.56; Si -0.43 2.69 -2.52; Ti -2.17 -0.96 -0.80; Si 2.68 0.27 -3.38; Ti -0.46 -2.92 -2.67; Ti 2.64 0.17 -0.81"}}, {"site_under_the_outermost_atoms_Å": 5.1, "the_guest_lies": "in the site", "formation_energy_eV": {"rev-vdW-DF2": 2.06, "RPBE": 2.29, "BEEF-vdW": 2.22, "r²SCAN+rVV10": 2.26, "range": "0.23 eV, 10% of their mean size", "signs": "agree"}, "in_rev-vdW-DF2": {"move_off_the_site_Å": 0.27, "height_over_the_clean_face's_outermost_atoms_Å": -5.26, "nearest_neighbours_Å": {"Si": [2.44, 2.59, 2.6, 2.71, 2.71, 2.89, 2.9]}, "bader_charge_e": 0.24, "largest_move_of_a_film_atom_Å": 0.14, "it_and_its_neighbours_Å": "Ga 0.00 0.00 -5.26; Si -1.51 1.85 -5.77; Si 1.06 -0.96 -7.42; Si -1.37 -2.19 -4.95; Si 0.07 -0.19 -2.56; Si 2.51 0.97 -4.95; Si 0.85 -2.72 -5.75; Si 1.00 1.90 -3.32"}}], "run_times": ["rev-vdW-DF2 single points on a crystal at several volumes in VASP, 2 runs (2 to 8 atoms): 539 to 549 s each on 16 vCPUs (AMD EPYC, Intel Xeon).", "RPBE single points on a crystal at several volumes in VASP, 2 runs (2 to 8 atoms): 63 to 211 s each on 16 vCPUs (AMD EPYC, Intel Xeon).", "BEEF-vdW single points on a crystal at several volumes in VASP, 2 runs (2 to 8 atoms): 542 to 566 s each on 16 vCPUs (AMD EPYC, Intel Xeon).", "r²SCAN+rVV10 single points on a crystal at several volumes in VASP, 2 runs (2 to 8 atoms): 160 to 863 s each on 16 vCPUs (AMD EPYC).", "a search with the learned potential PET-MAD, 5 runs (80 atoms): 50 to 84 s each on 16 vCPUs (AMD EPYC).", "rev-vdW-DF2 relaxation of a slab in VASP, with the learned potential PET-MAD choosing the steps, 6 runs (80 atoms): 752 to 3,510 s each on 16 vCPUs (AMD EPYC, Intel Xeon).", "rev-vdW-DF2 single point on a slab in VASP, with Bader's charges by critic2, 5 runs (80 atoms): 3,221 to 4,999 s each on 16 vCPUs (AMD EPYC).", "RPBE, BEEF-vdW and r²SCAN+rVV10 single points on a slab in VASP, 5 runs (80 atoms): 10,784 to 25,590 s each on 16 vCPUs (AMD EPYC, Intel Xeon).", "rev-vdW-DF2 test for spin in VASP, 5 runs (80 atoms): 1,394 to 10,169 s each on 16 vCPUs (AMD EPYC, Intel Xeon).", "rev-vdW-DF2 relaxation of a molecule, and its single points in four functionals, in VASP, 2 runs (2 to 4 atoms): 132 to 321 s each on 16 vCPUs (AMD EPYC)."]}